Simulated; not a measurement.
{"formula": "Hf2RuPt", "space_group": "Cmcm", "property": "Mössbauer parameters", "of": {"nucleus": "99Ru"}, "method": {"name": "r²SCAN", "program": "dft", "known_error": "In our tests its isomer shifts missed 11 measured ones by 0.06 mm/s on average, of a range of 1.9."}, "notes": ["The parameters are for atoms at rest. Velocities are for the γ ray of 89.4 keV. The coupling is eQVzz, for the excited level's tabulated quadrupole moment Q of +231 mb (Stone, IAEA, INDC(NDS)-0833, 2021).", "The isomer shift is against Ru metal, from the density at the nucleus by a straight line that is fitted to the measured shifts of 11 sites. Four of those are complex ions, which we calculated in salts of our own choice. We haven't compared this nucleus's calculated couplings with measured ones.", "Spin–orbit coupling is left out, which can move the gradients at and beside Hf and Pt. In our tests it moved some heavy elements' by next to nothing, and Bi's in Bi₂Se₃ by over half."], "structure": {"cell": {"a": 3.298, "b": 19.64, "c": 4.418}, "sites": [["Hf", "4c", 0, 0.0573, 0.25], ["Hf", "4c", 0, 0.8091, 0.25], ["Ru", "4c", 0, 0.4404, 0.25], ["Pt", "4c", 0, 0.6689, 0.25]], "relaxed_in": "r²SCAN", "starting_structure": "a calculated one from the Alexandria database"}, "values": {"sites": {"Ru": {"isomer_shift_mm_per_s": -0.15, "quadrupole_coupling_mm_per_s": -0.43, "Vzz_1e21_V_per_m2": -5.59, "asymmetry": 0.01, "Vzz_axis": "along b"}}}, "ground_state": {"method": "r²SCAN", "program": "dft", "energy_above_hull_meV_per_atom": 52, "magnetic_order": "none"}, "notes_on_the_results": {"notes": ["By Löwdin's projections, Ru's d orbitals hold 7.43 electrons, and dxy + dx²−y² − (dxz + dyz)/2 − dz² is −0.02, with z along the axis of Vzz. These counts move charge from anions to cations, so they compare only between sites with like neighbours, and to about 0.03 electron. A positive imbalance makes Vzz more positive, but uneven p orbitals, which aren't counted, often outweigh it."]}, "run_times": {"this_property": ["r²SCAN single point with electric field gradients, 2 runs (8 atoms): 16 s (1,280 k-points) and 32 s (2,750 k-points) on 16 vCPUs (AMD EPYC).", "r²SCAN single point (8 atoms, 640 k-points): 40 s on 4 vCPUs (AMD EPYC).", "Together these used 15 vCPU-minutes."]}}